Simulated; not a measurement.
{"title": "CH₃Cl breaking its C–Cl bond, on bare Ir(111)", "sort": "an etchant's dissociation", "process": "chemical etching, by neutral molecules or atoms in a vacuum, with no ions, light or solvent", "equation": "the surface + CH₃Cl(g) → CH₃ (on 1 Ir) + Cl (on 3 Ir)", "notation": "A star marks an atom that is bound to the rest of the solid, a dot a dangling bond, and (g) one molecule or atom in the gas.", "surface": "bare Ir(111).", "molecules": ["CH₃Cl, chloromethane"], "series": [{"series": "A molecule breaks one of its bonds on a bare surface (the surface: bare Ir(111))", "what_changes": "the etchant", "here": "CH₃Cl"}, {"series": "A molecule breaks one of its bonds on a bare surface (the etchant: CH₃Cl)", "what_changes": "the surface and its site", "here": "bare Ir(111)"}], "method": {"slab": "The slab was cut from the bulk crystal, with 4 atomic layers. The lowest 2 are held at the bulk's places. For this record DFT relaxed all but the 32 held atoms of the slab's 64 (Ir₆₄), in a periodic cell of 10.84 by 10.84 Å at 120° (1.02 nm²) that is 22.5 Å high.", "dft": "Plane-wave PAW DFT, with a cutoff of 570 eV (around which the plane waves fade out), a 3×3 mesh of k-points shifted from Γ by 0.5 and 0.5 of a step, Gaussian smearing of 0.2 eV and a dipole correction. Each gas is one molecule in a box, at the same cutoff. Structures were converged on r²SCAN+rVV10's own forces, to 0.03 eV/Å unless a doubt says otherwise, by our optimiser, in which a learned potential only chooses the next point. Each energy is then a single point with a search for lower electronic states, magnetic ones included. The values in rev-vdW-DF2 and RPBE are such single points on r²SCAN+rVV10's structures, and not those methods' own minima or saddles. RPBE has no dispersion term, so can put a state that dispersion binds, as it does a large adsorbed molecule, far too high.", "search": "Paths were searched with the potential PET-MAD (PET-MAD-S 1.6, learned from r²SCAN without spin), with D3(BJ) added. From 2 choices of reacting atoms it relaxed 109 poses with the bonds half made, tried to climb from 20 of them to saddles, and drove the bonds from 10 other starts, and found 21 paths, repeats included. The choices were of these sorts: with only Cl drawn to Ir; with Cl drawn to Ir and C to Ir. 6 of the lowest paths were then tried in DFT. The record gives one that runs downhill from the gas if there is one, and otherwise the lowest, preferring those without side reactions. Each saddle has a negative curvature in DFT, and was followed down on both sides. A lower path, or another reaction altogether, may exist. Any barrier between the gas and the path's start wasn't searched for in DFT. Beside those counts, a second search from 32 new starts, with another learned potential, offered DFT two further paths. The lowest product was sought from poses of the whole gas, and then by 428 relaxations in another learned potential, with the fragments set down at random sites or as in like cases' products. DFT relaxed 4 of the forms that those searches gave. The times that are listed leave out those searches' runs on the potentials.", "zero_point_terms": "They are harmonic, from the vibrations of 7 atoms at and around the reacting bonds, with all the others held.", "warnings": "The optimiser's points go through the program's interface for dynamics, which can warn of a trajectory's energy whenever the search jumps to an unrelated structure. A real change of electronic state at a given structure shows against its single point, and is then listed as a doubt."}, "known_errors": ["This sort of step hasn't been checked against measurements. Where 17 saddles from the same search were set against experiments, mostly for small molecules on silicon and metals, r²SCAN+rVV10's energy from the gas was off by 0.38 eV on average (70% of their mean size), and too low in 16. In a related check of 14 measured bonds of H, O, Cl and I atoms to metals, r²SCAN+rVV10 overbound by a mean 12% (28% in the four with a halogen), where RPBE erred by 5%.", "In a random 44 steps with a whole barrier, a harder search from another seed moved that by a mean 0.04 eV (3%), and lowered no highest saddle by over 0.05 eV, but in two it found only a barrier 0.3 or 0.5 eV (5 or 48%) higher. Of eight with a partial or stray path, it lowered one by 1.05 eV (75% of those barriers' mean). Of 11 with no barrier, it gave a saddle in one. ", "Energies are electronic ones, extrapolated to no smearing, with no zero-point, thermal or entropy terms and no spin–orbit coupling. They hold for this slab and coverage, and the slab's size wasn't varied for this case.", "In tests on other adsorbates, a slab of six planes bound them more strongly than this one, by a mean 0.11 eV in r²SCAN+rVV10 (5% for CO)."], "doubts": ["Some of these results are doubtful; see the notes after them."], "reacting_bonds": {"mechanism_searched": "One C–Cl bond parts. The halves were drawn towards open atoms of the surface, but are free to end anywhere, or to part further.", "site_and_mechanism": "with Cl drawn to Ir and C to Ir", "bonds_to_break": ["Cl69–C65"], "pairs_that_the_search_drew_together": ["Ir49–Cl69", "Ir50–C65"]}, "outcome": "One saddle was found on the path.", "values": [{"quantity": "barrier", "definition": "The energy of the saddle less that of the path's start.", "eV": {"r²SCAN+rVV10": 1.27, "rev-vdW-DF2": 1.21, "RPBE": 1.38}, "agreement": "The slab's 2 methods with dispersion span 0.06 eV, or 5% of r²SCAN+rVV10's value.", "zero_point_term_to_add_eV": {"r²SCAN+rVV10": -0.11}}, {"quantity": "saddle's energy from the gas", "definition": "The energy of the saddle less that of the reactants apart. It's negative where the saddle lies below the gas's level.", "eV": {"rev-vdW-DF2": 0.69, "RPBE": 1.58}, "zero_point_term_to_add_eV": {"r²SCAN+rVV10": -0.07}}, {"quantity": "reverse barrier", "definition": "The energy of the saddle less that of the path's end.", "eV": {"r²SCAN+rVV10": 2.23, "rev-vdW-DF2": 2.03, "RPBE": 1.98}, "agreement": "The slab's 2 methods with dispersion span 0.20 eV, or 9% of r²SCAN+rVV10's value.", "zero_point_term_to_add_eV": {"r²SCAN+rVV10": -0.04}}, {"quantity": "largest rise", "definition": "Each method's own largest rise from one state to a later one, between the reactants and the products, among the states that it calculated. In r²SCAN+rVV10 it's from the path's start to the saddle.", "eV": {"r²SCAN+rVV10": 1.27, "rev-vdW-DF2": 1.21, "RPBE": 1.58}, "agreement": "The slab's 2 methods with dispersion span 0.06 eV, or 5% of r²SCAN+rVV10's value.", "zero_point_term_to_add_eV": {"r²SCAN+rVV10": -0.11}}, {"quantity": "adsorption energy", "definition": "The energy of the path's start less that of the reactants apart. It's negative where the gas binds, before it reacts. Only places near the reacting sites were searched.", "eV": {"r²SCAN+rVV10": -0.68, "rev-vdW-DF2": -0.51, "RPBE": 0.2}, "agreement": "The slab's 2 methods with dispersion agree on the sign, and span 0.17 eV, or 25% of r²SCAN+rVV10's value. RPBE, without dispersion, has the opposite sign to r²SCAN+rVV10.", "zero_point_term_to_add_eV": {"r²SCAN+rVV10": 0.03}}, {"quantity": "reaction energy", "definition": "The energy of the path's end less that of the reactants apart. It's negative where the step releases energy. The product is the minimum in which this path ends, and may not be the lowest.", "eV": {"r²SCAN+rVV10": -1.65, "rev-vdW-DF2": -1.34, "RPBE": -0.4}, "agreement": "The slab's 2 methods with dispersion agree on the sign, and span 0.31 eV, or 19% of r²SCAN+rVV10's value. RPBE, without dispersion, has the same sign as r²SCAN+rVV10.", "zero_point_term_to_add_eV": {"r²SCAN+rVV10": -0.03}}], "rate_constants": {"about": "log₁₀ of rates in s⁻¹ over one saddle at one site, by harmonic transition-state theory. Each takes its method's energies, and r²SCAN+rVV10's quantum vibrations of the atoms that the zero-point terms cover, with those under 50 cm⁻¹ raised to that. The spread is that of the methods with dispersion. It isn't the whole error, since tunnelling, other paths, anharmonic motion and the other atoms' entropy are left out. None is given where a barrier is too low for the theory, or from a molecule that the method binds by under 3kT. They haven't been checked against measurements, and aren't rates of growth or etching.", "tables": [{"of": "From the gas over the saddle. It's for a free site and an ideal gas at 1 Torr, and holds while adsorbed molecules mostly desorb again. None is given where they would mostly fill the site.", "rates": [{"celsius": 25, "log10_per_second": {"r²SCAN+rVV10": null, "rev-vdW-DF2": -8.8, "RPBE": -23.8}}, {"celsius": 250, "log10_per_second": {"r²SCAN+rVV10": -2.9, "rev-vdW-DF2": -3.9, "RPBE": -12.4}, "spread_in_decades": 1.0}, {"celsius": 600, "log10_per_second": {"r²SCAN+rVV10": -0.4, "rev-vdW-DF2": -1.0, "RPBE": -6.1}, "spread_in_decades": 0.6}]}, {"of": "From the path's start over the saddle. The molecule can desorb instead, so this doesn't rank gases by how readily they react.", "rates": [{"celsius": 25, "log10_per_second": {"r²SCAN+rVV10": -7.0, "rev-vdW-DF2": -6.0, "RPBE": null}, "spread_in_decades": 1.0}, {"celsius": 250, "log10_per_second": {"r²SCAN+rVV10": 1.6, "rev-vdW-DF2": 2.3, "RPBE": null}, "spread_in_decades": 0.7}, {"celsius": 600, "log10_per_second": {"r²SCAN+rVV10": 6.3, "rev-vdW-DF2": 6.7, "RPBE": null}, "spread_in_decades": 0.4}]}, {"of": "Backwards from the path's end over the saddle.", "rates": [{"celsius": 25, "log10_per_second": {"r²SCAN+rVV10": -24.5, "rev-vdW-DF2": -21.0, "RPBE": -20.1}, "spread_in_decades": 3.5}, {"celsius": 250, "log10_per_second": {"r²SCAN+rVV10": -8.4, "rev-vdW-DF2": -6.4, "RPBE": -5.9}, "spread_in_decades": 2.0}, {"celsius": 600, "log10_per_second": {"r²SCAN+rVV10": 0.2, "rev-vdW-DF2": 1.4, "RPBE": 1.7}, "spread_in_decades": 1.2}]}]}, "notes": ["A separate search over sites and conformers found no product of this equation alone that lies more than 0.05 eV below this path's."], "states": {"about": "All of these are r²SCAN+rVV10's, unless a key names another method. An atom's number is its place in the cell, and a bonded neighbour is any atom within about 1.3 times the sum of the covalent radii, which at a saddle can be a mere contact. Energies count from the surface before the step, with any arriving gas far away. An imaginary wavenumber is from DFT's curvature along a direction that the optimiser's model gave, so its size is a lower limit. Stiff vibrations are the harmonic ones above 1300 cm⁻¹, of the atoms around the reacting bonds alone. Where a molecule has no bound empty level, its LUMO is a state of its box. A d band's centre is taken from 10 eV below the Fermi level to 5 eV above. The dipole is the whole cell's, and is positive where its positive end is on top.", "in_order": [{"state": "the surface before the step", "is": "a minimum", "bonded_neighbours_Å": {"Ir49": "9 Ir at 2.68 to 2.71", "Ir50": "9 Ir at 2.68 to 2.71"}, "bader_charges_e": {"Ir49": -0.07, "Ir50": -0.07}, "work_function_eV": 5.63, "d_band_centres_from_the_fermi_level_eV": {"Ir49": -2.39, "Ir50": -2.39}, "dipole_e_Å": 0.01}, {"state": "the arriving gas", "is": "a molecule of CH₃Cl", "lengths_Å": {"Cl69–C65": 1.78}, "stiff_vibrations_per_cm": [1374, 1478, 1478, 3072, 3169, 3170], "bonded_neighbours_Å": {"C65": "H66 1.09, H68 1.09, H67 1.09, Cl69 1.78", "Cl69": "C65 1.78"}, "bader_charges_e": {"C65": 0.17, "Cl69": -0.3}, "homo_lumo_gap_eV": {"r²SCAN+rVV10": 7.02}}, {"state": "the path's start", "is": "a minimum", "energy_eV": -0.68, "lengths_Å": {"Cl69–C65": 1.8, "Ir49–Cl69": 2.47, "Ir50–C65": 3.58}, "stiff_vibrations_per_cm": [1347, 1443, 1449, 3036, 3143, 3170], "bonded_neighbours_Å": {"Ir49": "Cl69 2.47, 9 Ir at 2.72 to 2.73", "Ir50": "9 Ir at 2.67 to 2.74", "C65": "H66 1.09, H67 1.09, H68 1.09, Cl69 1.80", "Cl69": "C65 1.80, Ir49 2.47"}, "bader_charges_e": {"Ir49": 0.04, "Ir50": -0.1, "C65": 0.11, "Cl69": -0.22, "sum over the atoms from the gas": 0.11}, "work_function_eV": 4.68, "dipole_e_Å": 0.55}, {"state": "the saddle", "is": "a saddle", "lengths_Å": {"Cl69–C65": 2.38, "Ir49–Cl69": 2.36, "Ir50–C65": 2.6}, "imaginary_wavenumber_per_cm": 550, "stiff_vibrations_per_cm": [1340, 1411, 2997, 3165, 3261], "bonded_neighbours_Å": {"Ir49": "Cl69 2.36, 9 Ir at 2.72 to 2.77", "Ir50": "9 Ir at 2.67 to 2.77", "C65": "H68 1.08, H67 1.08, H66 1.09", "Cl69": "Ir49 2.36"}, "bader_charges_e": {"Ir49": 0.11, "Ir50": -0.04, "C65": -0.1, "Cl69": -0.32, "sum over the atoms from the gas": -0.12}, "work_function_eV": 5.11, "dipole_e_Å": 0.3}, {"state": "the path's end", "is": "a minimum", "energy_eV": -1.65, "lengths_Å": {"Cl69–C65": 4.12, "Ir49–Cl69": 2.49, "Ir50–C65": 2.11}, "stiff_vibrations_per_cm": [1427, 1427, 3009, 3098, 3104], "bonded_neighbours_Å": {"Ir49": "Cl69 2.49, 9 Ir at 2.63 to 2.79", "Ir50": "C65 2.11, 9 Ir at 2.70 to 2.76", "C65": "H66 1.09, H68 1.09, H67 1.09, Ir50 2.11", "Cl69": "Ir49 2.49, Ir52 2.50, Ir53 2.50"}, "bader_charges_e": {"Ir49": 0.05, "Ir50": 0.1, "C65": -0.14, "Cl69": -0.37, "sum over the atoms from the gas": -0.49}, "work_function_eV": 5.28, "dipole_e_Å": 0.21, "other_bonds_since_the_reactants": "Ir52–Cl69 and Ir53–Cl69 formed"}]}, "structures": {"about": "Positions in Å of the reacting groups and the atoms that hold them, with the vacuum along +z. The minima and saddles are r²SCAN+rVV10's. The slab is periodic in its plane, so two bonded atoms may be printed a cell apart.", "the path's start": "Ir49 0.00 6.26 12.64; Ir50 -1.36 8.63 12.56; Ir52 1.37 3.90 12.56; Ir53 2.73 6.26 12.56; C65 -1.19 7.17 15.83; H66 -1.08 7.08 16.90; H67 -1.04 8.19 15.48; H68 -2.14 6.77 15.47; Cl69 0.12 6.16 15.11", "the saddle": "Ir49 0.01 6.25 12.66; Ir50 -1.38 8.64 12.60; Ir52 1.37 3.90 12.56; Ir53 2.74 6.26 12.56; C65 -1.25 8.25 15.17; H66 -1.43 8.79 16.10; H67 -0.39 8.58 14.60; H68 -2.03 7.60 14.82; Cl69 0.04 6.25 15.02", "the path's end": "Ir49 -0.03 6.27 12.58; Ir50 -1.36 8.62 12.69; Ir52 1.36 3.86 12.59; Ir53 2.76 6.28 12.59; C65 -1.33 8.59 14.80; H66 -1.85 9.47 15.18; H67 -0.30 8.59 15.15; H68 -1.83 7.69 15.16; Cl69 1.35 5.48 14.49"}, "notes_on_the_results": {"doubts": ["Another proposed path, which might be lower, came to nothing in DFT. It reacted in another way first."]}, "run_times": ["search for the step's paths with the learned potential PET-MAD and D3(BJ) (69 atoms): 1,532 s on 16 vCPUs (Intel Xeon).", "starts for a second search with the learned potential PET-MAD and D3(BJ) (69 atoms): 278 s on 8 vCPUs (AMD EPYC).", "searches for saddles and their ends with a learned potential, and not DFT (69 atoms): 51 s on one shared H100.", "single points on a second search's paths with the learned potential PET-MAD and D3(BJ) (69 atoms): 63 s on 4 vCPUs (AMD EPYC).", "r²SCAN+rVV10 relaxation, with the learned potential PET-MAD choosing the steps, 7 runs (64 to 69 atoms): 159 to 341 s each on 16 vCPUs (AMD EPYC, AMD EPYC 9755).", "r²SCAN+rVV10 single point, with a search for lower electronic states, 10 runs (64 to 69 atoms): 627 to 1,524 s each on 16 vCPUs (AMD EPYC, AMD EPYC 9755, Intel Xeon, Intel Xeon 6975P-C).", "r²SCAN+rVV10 relaxation of a molecule in the DFT code, with the learned potential PET-MAD choosing the steps (5 atoms): 21 s on 8 vCPUs (AMD EPYC).", "r²SCAN+rVV10 single point of a molecule in the DFT code, with a search for lower electronic states (5 atoms): 24 s on 8 vCPUs (AMD EPYC).", "r²SCAN+rVV10 search for saddles and their ends in the DFT code, with the learned potential PET-MAD choosing the steps (69 atoms): 16,301 s on 16 vCPUs (Intel Xeon).", "rev-vdW-DF2 single point of a molecule in the DFT code, with a search for lower electronic states (5 atoms): 57 s on 8 vCPUs (Intel Xeon).", "RPBE single point of a molecule in the DFT code, with a search for lower electronic states (5 atoms): 32 s on 8 vCPUs (Intel Xeon).", "rev-vdW-DF2 single point, with a search for lower electronic states (64 atoms): 379 s on 16 vCPUs (Intel Xeon).", "RPBE single point, with a search for lower electronic states (64 atoms): 352 s on 16 vCPUs (AMD EPYC).", "rev-vdW-DF2 single points on 3 structures in the DFT code, with a search for lower electronic states (69 atoms): 1,707 s on 16 vCPUs (AMD EPYC).", "RPBE single points on 3 structures in the DFT code, with a search for lower electronic states (69 atoms): 772 s on 16 vCPUs (AMD EPYC).", "r²SCAN+rVV10 force constants by finite differences in the DFT code, 4 runs (64 to 69 atoms): 587 to 4,382 s each on 16 vCPUs (AMD EPYC, AMD EPYC 9755, Intel Xeon).", "r²SCAN+rVV10 force constants by finite differences in the DFT code (5 atoms): 325 s on 8 vCPUs (Intel Xeon)."]}